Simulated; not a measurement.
{"formula": "Ag3VO4", "space_group": "C2/c", "property": "the gap in a hybrid made for molecules, with unscreened exchange at long range", "method": {"name": "a long-range corrected hybrid, starting from the crystal as relaxed in r²SCAN", "program": "dft", "settings": {"hybrid": "LC-wPBE"}, "run_in": "LC-ωPBE", "as_run": ["The DFT code calculated the crystal as relaxed in r²SCAN, with no atom moved, in LC-ωPBE, which has no exact exchange at short range and 100% at long range, on PBE."], "in_general": "CAM-B3LYP (Yanai et al., 2004) and LC-ωPBE (Vydrov and Scuseria, 2006) lack a crystal's screening. Spin–orbit coupling and zero-point motion are left out. Allowing for those, in our tests CAM-B3LYP's gaps were 1 to 3 eV too wide in semiconductors and main-group oxides, and LC-ωPBE's 4 to 5, reaching 5 and 7 with partly filled d shells. CAM-B3LYP was within about 1 eV in alkali halides and alkaline-earth fluorides. The DFT code gives the levels and the moments. Our own scripts find the band edges, taking levels between the k-mesh's points from a like hybrid of shorter range."}, "notes": ["The DFT code calculated the crystal as relaxed in r²SCAN, with no atom moved, in LC-ωPBE, which has no exact exchange at short range and 100% at long range, on PBE."], "values": {"band_gap_by_LC-ωPBE_in_eV": 7.24}, "structure": {"cell": {"a": 10.083, "b": 4.986, "c": 10.202, "beta": 115.64}, "sites": [["Ag", "4a", 0, 0, 0], ["Ag", "8f", 0.2378, 0.4528, 0.0945], ["V", "4e", 0, 0.5358, 0.25], ["O", "8f", 0.0931, 0.3329, 0.3979], ["O", "8f", 0.1207, 0.2653, 0.7127]], "relaxed_in": "r²SCAN", "starting_structure": "a measured one from the Crystallography Open Database"}, "notes_on_the_results": {"notes": ["Band gap (LC-ωPBE): 7.24 eV, indirect, from a point near k = (0, 0.59, 0) to a point near k = (0, 0.13, 0). The least direct gap is 7.67 eV, at a point near k = (0, 0.3, 0). r²SCAN's own gap is 1.16 eV, and its least direct gap is 1.47 eV. Here k is in the reciprocal axes of the conventional cell."]}, "run_times": {"this_calculation": ["LC-ωPBE single point (16 atoms, 64 k-points): 1.9 min on 16 vCPUs (Intel Xeon).", "The DFT code, double-range-separated hybrid single point with band energies (16 atoms, 64 k-points, bands at 6 k-points): 3.0 min on 16 vCPUs (Intel Xeon).", "Together these used 79 vCPU-minutes."]}}